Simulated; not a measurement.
{"formula": "Ag3AuF12", "space_group": "P-1", "property": "relaxed structure and formation energy", "method": {"name": "r²SCAN", "program": "our DFT code", "known_error": "On oxides and halides in our tests, it missed measured formation enthalpies by 0.07 eV per atom and volumes by 1% on average. Its competing phases and elements may have used any of our builds. Put on one zero, their energies agreed within 0.13 meV per atom in nine of ten, but about one magnetic run in fifty ended in another state."}, "notes": ["A learned potential took the relaxation's first steps, and DFT finished it. No distortion of lower symmetry was looked for, except any that an order of spins or orbitals brings, so the crystal may be unstable against one.", "The values with spin–orbit coupling rest on a further run, with no atom moved and the spins started along c. All the others leave it out. In our tests on six compounds, our DFT code and VASP differed by 0.01 eV per atom on average in the coupling's effect on the formation energy.", "The hull is built from a list of measured and predicted phases of these elements, in the same method. Most of those were relaxed by a learned potential and then loosely by DFT, which in a few left the potential's cell as it was.", "In our tests the cohesive energies of 22 transition metals missed by 0.4 eV per atom on average, and a compound carries its elements' errors in proportion.", "A label such as Ag1 counts that element's sites, in the structure's order.", "The formation energy is relative to fcc Ag, fcc Au and F₂ molecules.", "Our list of phases has no other structure of this formula, so none was compared.", "Without a U, r²SCAN can turn an insulating oxide or halide with moments into a metal.", "r²SCAN can give a metal moments that are too large, or that the real one lacks, and can choose the wrong order."], "caution": "Some of these results are doubtful; see the notes after them.", "values": {"formation_energy_eV_per_atom": -1.193, "energy_above_hull_meV_per_atom": 0, "cohesive_energy_eV_per_atom": 2.6, "band_gap_eV": 0.0, "states_at_fermi_level_per_eV_per_atom": 0.07, "unenhanced_sommerfeld_coefficient_mJ_per_K2_per_mol_of_atoms": 0.17, "density_g_per_cm3": 5.39, "volume_Å3_per_atom": 14.42, "magnetic_order": "ferrimagnetic", "kind_of_order_is_decided_in_this_method": false, "net_moment_μB_per_formula_unit": 0.03, "formation_energy_with_spin_orbit_eV_per_atom": -1.212, "band_gap_with_spin_orbit_eV": 0.0, "states_at_fermi_level_with_spin_orbit_per_eV_per_atom": 0.07, "dimensions_of_bonding": 3, "is_polar": false, "nearest_neighbours_Å": {"Au–F": 1.91, "Ag–F": 1.93}, "neighbours": {"Ag1": "6 F (2 at 2.03, 2 at 2.13 and 2 at 2.29 Å) [AgF₆ octahedron, uneven bonds, angles 83 to 97°]", "Ag2": "6 F (2 at 2.05, 2 at 2.30 and 2 at 2.34 Å, the nearest two 180° apart) [AgF₆ octahedron, uneven bonds, angles 83 to 97°]", "Ag3": "6 F (2 at 1.93, 2 at 1.97 and 2 at 2.58 Å)", "Au": "6 F (2 at 1.91, 2 at 1.92 and 2 at 1.93 Å) [AuF₆ octahedron]", "F1 and F2": "2 Ag at 1.97 to 2.13 Å (135 to 148° apart)", "F3 and F5": "1 Au at 1.91 to 1.93 Å and 1 Ag at 2.34 to 2.58 Å (Au–F–Ag 121 to 137°)", "F4": "2 Ag at 1.93 and 2.29 Å (141° apart)", "F6": "1 Au at 1.92 Å and 1 Ag at 2.30 Å (Au–F–Ag 127°)"}, "shortest_distances_of_other_pairs_Å": {"Ag–Ag": 3.79, "Ag–Au": 3.79}, "lowest_mixture_of_other_formulas": [{"formula": "AgAuF7", "space_group": "Pnma", "share_of_atoms": 0.562, "formation_energy_eV_per_atom": -1.145, "structure_is_from": "the Materials Project"}, {"formula": "Ag2F5", "space_group": "P-1", "share_of_atoms": 0.438, "formation_energy_eV_per_atom": -1.251, "structure_is_from": "the Materials Project"}], "energy_above_that_mixture_meV_per_atom": -2}, "structure": {"cell": {"a": 5.248, "b": 5.722, "c": 7.834, "alpha": 79.6, "beta": 85.96, "gamma": 87.26}, "sites": [["Ag", "1a", 0, 0, 0], ["Ag", "1b", 0, 0, 0.5], ["Ag", "1e", 0.5, 0.5, 0], ["Au", "1h", 0.5, 0.5, 0.5], ["F", "2i", 0.1063, 0.0031, 0.746], ["F", "2i", 0.1812, 0.6596, 0.0733], ["F", "2i", 0.2272, 0.3475, 0.4152], ["F", "2i", 0.3428, 0.1962, 0.0611], ["F", "2i", 0.2936, 0.5211, 0.7079], ["F", "2i", 0.3629, 0.8093, 0.4026]], "relaxed_in": "r²SCAN", "before_relaxation": {"source": "a guess, made by putting other elements into another crystal's structure, and relaxing or resizing it with learned potentials", "space_group": "P-1", "cell": {"a": 5.31, "b": 5.703, "c": 7.865, "alpha": 82.65, "beta": 88.69, "gamma": 89.43}, "sites": [["Ag", "1a", 0, 0, 0], ["Ag", "1b", 0, 0, 0.5], ["Ag", "1e", 0.5, 0.5, 0], ["Au", "1h", 0.5, 0.5, 0.5], ["F", "2i", 0.0972, 0.0074, 0.748], ["F", "2i", 0.1956, 0.681, 0.0628], ["F", "2i", 0.2051, 0.3547, 0.419], ["F", "2i", 0.3175, 0.1968, 0.0517], ["F", "2i", 0.3338, 0.5155, 0.7184], ["F", "2i", 0.3653, 0.8121, 0.425]]}}, "notes_on_the_results": {"notes": ["The states at the Fermi level are averaged over about 0.1 eV. Its bands overlap so little that this average may be what gives it most of them, so they and the Sommerfeld coefficient are only rough.", "Another order lies about as low in the rougher runs, and the net moment is small, so the kind of order isn't decided.", "Through its 6 F, Ag1 shares corners with 6 Ag (Ag–F–Ag 135 to 148°). Through its 6 F, Ag2 shares corners with 2 Ag (Ag–F–Ag 148°) and 4 Au. Through its 6 F, Ag3 shares corners with 4 Ag (Ag–F–Ag 135 to 141°) and 2 Au. Through its 6 F, Au shares corners with 6 Ag.", "It has no gap, as the valence and conduction bands overlap, by at least 0.08 eV.", "With spin–orbit coupling it has no gap, as the valence and conduction bands, of both spins together, overlap by at least 0.07 eV. Without it there is none, as they overlap by at least 0.08 eV. The two overlaps come from different k-points, so a change in them needn't all be the coupling's."]}, "run_times": {"relaxation_and_ground_state": ["The learned potential PET-MAD, first guess at the structure, which DFT may not use (16 atoms): 15 s on 4 vCPUs (AMD EPYC).", "Our DFT code, r²SCAN single point, 2 runs (16 atoms, 48 k-points, spin-polarised): 34 to 36 s each on 16 vCPUs (AMD EPYC).", "Our DFT code, r²SCAN relaxation, 4 runs: from 19 s (16 atoms, 80 k-points, 9 steps) to 60 s (16 atoms, 168 k-points, spin-polarised, 10 steps) on 16 vCPUs (AMD EPYC), summing to 2.9 min.", "Our DFT code, r²SCAN single point, 19 runs: from 7 s (16 atoms, 96 k-points, light settings) to 90 s (32 atoms, 210 k-points, spin-polarised) on 16 vCPUs, summing to 6.9 min.", "Our DFT code, r²SCAN single point (16 atoms, 80 k-points, light settings): 16 s on 4 vCPUs (AMD EPYC).", "Our DFT code, r²SCAN single point with band energies, 4 runs (16 atoms, 420 k-points, spin-polarised): from 40 s (bands at 22 k-points) to 92 s (bands at 514 k-points) on 16 vCPUs (AMD EPYC), summing to 4.2 min.", "Our DFT code, r²SCAN single point with density of states (16 atoms, 80 k-points, 640-point k-mesh for the density of states, spin-polarised): 52 s on 16 vCPUs (AMD EPYC).", "Our DFT code, r²SCAN+SOC single point with density of states (16 atoms, 80 k-points, 640-point k-mesh for the density of states): 6.3 min on 16 vCPUs (AMD EPYC).", "Our DFT code, r²SCAN+SOC single point with band energies (16 atoms, 80 k-points, bands at 19 k-points): 2.9 min on 16 vCPUs (AMD EPYC).", "Together these used 6.7 vCPU-hours."]}}